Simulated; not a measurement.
{"formula": "Tl3PaSe4", "space_group": "Cmmm", "property": "relaxed structure and formation energy", "method": {"name": "r²SCAN+rVV10", "program": "dft", "known_error": "On compounds of Pa to Cm in our tests, with or without rVV10, it missed over 50 measured formation enthalpies by 0.07 to 0.08 eV per atom and 147 volumes by 2.2% on average. Its competing phases and elements may have used any of our builds. Put on one zero, their energies agreed within 0.13 meV per atom in nine of ten, but about one magnetic run in fifty ended in another state."}, "notes": ["A learned potential took the relaxation's first steps, and DFT finished it. No distortion of lower symmetry was looked for, except any that an order of spins or orbitals brings, so the crystal may be unstable against one.", "The values with spin–orbit coupling rest on a further run, with no atom moved. All the others leave it out. With Pa to Cm we haven't tested the coupling's effect on the formation energy against measurement, and it can differ much between functionals and between programs.", "The hull is built from a list of measured and predicted phases of these elements, in the same method. Most of those were relaxed by a learned potential and then loosely by DFT, which in a few left the potential's cell as it was.", "In our tests the cohesive energies of Th to Cm missed by up to 1 eV per atom.", "Without spin–orbit coupling, which lowers free atoms of Tl, Pb, Bi and Po, the cohesive energy is too high.", "A label such as Tl1 counts that element's sites, in the structure's order.", "Our list of phases has no other structure of this formula, so none was compared.", "Few compounds of Pa have been made, so a missing competing phase is likelier than usual.", "Protactinium has no stable isotope, so this crystal is radioactive.", "Its two gaps alone don't show whether spin–orbit coupling has inverted the bands.", "With spin–orbit coupling a gap in r²SCAN+rVV10 is usually too narrow, unless the bands are inverted, so it needn't be nearer the real one than the gap without."], "caution": "Some of these results are doubtful; see the notes after them.", "structure": {"cell": {"a": 9.202, "b": 12.583, "c": 4.26}, "sites": [["Tl", "2a", 0, 0, 0], ["Tl", "4f", 0.25, 0.25, 0.5], ["Pa", "2b", 0.5, 0, 0], ["Se", "4h", 0.2923, 0, 0.5], ["Se", "4i", 0, 0.2864, 0]], "relaxed_in": "r²SCAN+rVV10", "before_relaxation": {"source": "a calculated one from the Alexandria database", "space_group": "Cmmm", "cell": {"a": 9.297, "b": 12.809, "c": 4.319}, "sites": [["Tl", "2a", 0, 0, 0], ["Tl", "4f", 0.25, 0.25, 0.5], ["Pa", "2b", 0.5, 0, 0], ["Se", "4h", 0.295, 0, 0.5], ["Se", "4i", 0, 0.2892, 0]]}}, "values": {"formation_energy_eV_per_atom": -0.936, "energy_above_hull_meV_per_atom": 0, "cohesive_energy_eV_per_atom": 4.03, "band_gap_eV": 0.37, "gap_is_direct": false, "least_direct_gap_eV": 0.67, "density_g_per_cm3": 7.81, "volume_Å3_per_atom": 30.83, "magnetic_order": "none", "formation_energy_with_spin_orbit_eV_per_atom": -0.892, "band_gap_with_spin_orbit_eV": 0.16, "least_direct_gap_with_spin_orbit_eV": 0.47, "dimensions_of_bonding": 3, "is_polar": false, "nearest_neighbours_Å": {"Pa–Se": 2.69, "Tl–Se": 3.17}, "neighbours": {"Tl1": "6 Se (4 at 3.43 and 2 at 3.60 Å) [TlSe₆ octahedron, angles 77 to 103°]", "Tl2": "6 Se at 3.17 Å [TlSe₆ octahedron, angles 77 to 103°]", "Pa": "6 Se (2 at 2.69 and 4 at 2.86 Å) [PaSe₆ octahedron, angles 84 to 96°]", "Se1": "2 Pa at 2.86 Å (96° apart) and 4 Tl (2 at 3.17 and 2 at 3.43 Å)", "Se2": "1 Pa at 2.69 Å and 5 Tl (4 at 3.17 and 1 at 3.60 Å)"}, "lowest_mixture_of_other_formulas": [{"formula": "Tl4PaSe4", "space_group": "C2/m", "share_of_atoms": 0.75, "formation_energy_eV_per_atom": -0.884, "structure_is_from": "Alexandria"}, {"formula": "PaSe3", "space_group": "P2_1/m", "share_of_atoms": 0.167, "formation_energy_eV_per_atom": -1.356, "structure_is_by_analogy": true}, {"formula": "TlSe", "space_group": "I4/mcm", "share_of_atoms": 0.083, "formation_energy_eV_per_atom": -0.371, "structure_is_from": "the Materials Project"}], "energy_above_that_mixture_meV_per_atom": -17}, "notes_on_the_results": {"notes": ["With a gap as narrow as this crystal's, r²SCAN+rVV10 can put the wrong valley lowest, as it does in Ge.", "Through its 6 Se, Tl1 shares edges with 10 Tl and 2 Pa, and corners with 6 Pa. Through its 6 Se, Tl2 shares edges with 8 Tl and 4 Pa, and corners with 6 Tl (Tl–Se–Tl 163 to 166°). Through its 6 Se, Pa shares edges with 10 Tl and 2 Pa, and corners with 6 Tl.", "The formation energy is relative to hcp Tl, tetragonal Pa and trigonal Se.", "The relaxed crystal is itself among the listed phases, one from Alexandria.", "No moments survive from a start with parallel spins.", "The band gap is indirect, from the zone-boundary point k = (0, 1, 0) to the zone-boundary point k = (0, 1, 0.5). The least direct gap lies at the zone-boundary point k = (0, 1, 0). Here k is in the reciprocal axes of the conventional cell.", "In r²SCAN+rVV10, a gap as narrow as this crystal's is often half the real one, or less."]}, "run_times": {"relaxation_and_ground_state": ["The learned potential PET-MAD, first guess at the structure, which DFT may not use (8 atoms): 16 s on 4 vCPUs (AMD EPYC).", "r²SCAN+rVV10 single point, 3 runs (8 atoms): from 17 s (54 k-points) to 21 s (192 k-points) on 4 vCPUs (Intel Xeon), summing to 57 s.", "r²SCAN+rVV10 relaxation (8 atoms, 72 k-points, 7 steps): 36 s on 4 vCPUs (Intel Xeon).", "r²SCAN+rVV10 relaxation (8 atoms, 150 k-points, 2 steps): 5 s on 16 vCPUs (AMD EPYC).", "r²SCAN+rVV10 single point with band energies (8 atoms, 96 k-points, bands at 103 k-points): 10 s on 16 vCPUs (Intel Xeon).", "r²SCAN+rVV10 single point with band energies (8 atoms, 96 k-points, bands at 27 k-points): 20 s on 4 vCPUs (Intel Xeon).", "r²SCAN+rVV10+SOC single point with band energies, 2 runs (8 atoms, 54 k-points): 9 s (with a search for the band edges over many further k-points) and 13 s (bands at 12 k-points) on 16 vCPUs.", "Together these used 18 vCPU-minutes."]}}